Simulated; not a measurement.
{"formula": "Mn2Pt9Ag", "space_group": "P4/mmm", "property": "altermagnetism and spin splitting", "method": {"name": "r²SCAN", "program": "dft", "known_error": "Its classing of a given order agreed with a second analysis for all 137 antiferromagnets in our tests, so it is as sure as the calculated order and structure."}, "notes": ["The values leave out spin–orbit coupling.", "The remaining notes are on the crystal's structure and ground state.", "r²SCAN can give a metal moments that are too large, or that the real one lacks, and can choose the wrong order."], "structure": {"cell": {"a": 3.93, "c": 11.798}, "sites": [["Mn", "2g", 0, 0, 0.3341], ["Pt", "1c", 0.5, 0.5, 0], ["Pt", "2e", 0, 0.5, 0.5], ["Pt", "2h", 0.5, 0.5, 0.336], ["Pt", "4i", 0, 0.5, 0.1723], ["Ag", "1a", 0, 0, 0]], "relaxed_in": "r²SCAN", "starting_structure": "a calculated one from the Alexandria database"}, "values": {"is_altermagnet": false, "largest_spin_moment_within_a_sphere_μB": 4.07}, "ground_state": {"method": "r²SCAN", "program": "dft", "energy_above_hull_meV_per_atom": 20, "magnetic_order": "antiferromagnetic"}, "notes_on_the_results": {"notes": ["In the calculated order, spins are parallel out to 7.86 Å, and opposed in all of the Mn–Mn pairs at 7.88 Å and in none at 8.79 Å. The real crystal's pattern can be another.", "It isn't an altermagnet, since a translation takes one spin's atoms to the other's, which makes the two spins' bands the same at every k-point. None of the orders that were searched is one."]}}